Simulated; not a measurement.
{"title": "HF breaking the Si–Si chain bond of (*Si)(*SiH)₂Si(CH₃), on Si(110), with one H on each top Si atom", "sort": "cleavage of a chain bond", "process": "chemical etching, by neutral molecules or atoms in a vacuum, with no ions, light or solvent", "equation": "(*Si)(*SiH)₂Si(CH₃) + HF(g) → (*Si)(*SiH)SiF(CH₃) + *SiH₂", "notation": "A star marks an atom that is bound to the rest of the solid, a dot a dangling bond, and (g) one molecule or atom in the gas.", "surface": "Si(110), with one H on each top Si atom. On the reacting Si atom, CH₃ took the place of H.", "molecules": ["HF, hydrogen fluoride"], "series": [{"series": "A molecule breaks one of a surface atom's bonds (the proton's relay: none; the surface: Si(110), with one H on each top Si atom; the site: 1; the bond: to *SiH (a chain bond); the atom's end groups: (CH₃); the atom's bonds to the solid: 3)", "what_changes": "the etchant", "here": "HF"}, {"series": "A molecule breaks one of a surface atom's bonds (the etchant: HF; the proton's relay: none; the surface: Si(110), with one H on each top Si atom; the site: 1; the bond: to *SiH (a chain bond); the atom's bonds to the solid: 3)", "what_changes": "the atom's end groups", "here": "(CH₃)"}, {"series": "A molecule breaks one of a surface atom's bonds (the etchant: HF; the proton's relay: none; the atom's end groups: (CH₃); the atom's bonds to the solid: 3; the kind of bond: one to the solid)", "what_changes": "the surface and its site", "here": "Si(110), with one H on each top Si atom; site 1; (*Si)(*SiH)₂Si(CH₃); bond to *SiH (a chain bond)"}], "method": {"slab": "The slab was cut from the bulk crystal, with 5 atomic layers and an H-capped back. The lowest layer and its H are held. For this record DFT relaxed all but the 24 held atoms of the slab's 87 (Si₆₀CH₂₆), in a periodic cell of 11.53 by 10.87 Å at 90° (1.25 nm²) that is 25 Å high. The cell's sides and the held atoms' places were set beforehand, with our DFT code, another plane-wave PAW code.", "dft": "Plane-wave PAW DFT in VASP 6.6.1, with a cutoff of 500 eV, a 2×2 mesh of k-points shifted from Γ by 0.5 and 0.5 of a step, Gaussian smearing of 0.01 eV and a dipole correction. Each gas is one molecule in a box, at the same cutoff. The PAW datasets are VASP's C_GW_new, F_GW_new, H_GW and Si, whose projectors are applied in real space on slabs. Structures were converged on r²SCAN+rVV10's own forces, to 0.03 eV/Å unless a doubt says otherwise, by our optimiser, in which a learned potential only chooses the next point. Each energy is then a single point from a fresh start, with its total moment held at a whole number. Where a closed shell on a slab had orbitals that polarise easily, or a narrow gap, a start with opposed moments was tried too, and a triplet if that won, if the gap was narrow or, in r²SCAN+rVV10, if one atom had filled and empty levels close together. A molecule with a small gap was tried at other total moments. Other methods began from r²SCAN+rVV10's moments, and on a slab kept an open shell's total. The lowest state is given, and that search can miss a lower one. The values in HSE06-D3(BJ), rev-vdW-DF2 and RPBE are such single points on r²SCAN+rVV10's structures, and not those methods' own minima or saddles. RPBE has no dispersion term, so can put a state that dispersion binds, as it does a large adsorbed molecule, far too high. Short launches in RPBE start each run, seed its spins, and print the charges of r²SCAN+rVV10's orbitals, which they then hold still. Their energies and forces, of which VASP can warn, aren't used. HSE06's exact exchange is on VASP's coarser grid (PRECFOCK = Fast), which by an estimate puts about 1% of such cases off by 0.02 to 0.05 eV, or over 10% of a small value.", "search": "Paths were searched with the potential PET-MAD (PET-MAD-S 1.6, learned from r²SCAN without spin), with D3(BJ) added. From 2 choices of reacting atoms it relaxed 112 poses with the bonds half made, tried to climb from 16 of them to saddles, and drove the bonds from 10 other starts, and found 12 paths, repeats included. 2 of the lowest paths were then tried in DFT. The record gives one that runs downhill from the gas if there is one, and otherwise the lowest, preferring those without side reactions. Each saddle has a negative curvature in DFT, and was followed down on both sides. A lower path, or another reaction altogether, may exist. Any barrier between the gas and the path's start wasn't searched for in DFT. Beside those counts, a second search from 36 new starts, with another learned potential, offered DFT one further path. The lowest product was also sought by a second search, from new starts.", "clusters": "A value “on a cluster” is the slab's in HSE06-D3(BJ), plus the named method's less HSE06-D3(BJ)'s on CH17FSi6, which is cut from each structure around the reacting atoms, with H on its 10 cut bonds. A gas is its own cluster. Those runs are PySCF's, all-electron and scalar-relativistic (X2C), with density fitting and no counterpoise correction. The functionals are in x2c-TZVPPall with added diffuse functions, and the VV10 and rVV10 terms are evaluated on densities that were converged without them. CCSD(T) is on restricted Hartree–Fock orbitals in x2c-TZVPPall, with a frozen core, and without the empty natural orbitals that MP2 and HSE06 hardly fill. MP2 adds those orbitals and the step to x2c-QZVPPall with diffuse functions, without extrapolating. Whatever the cluster leaves out, such as most of a molecule's binding by dispersion, stays the hybrid's. As a test of the cut, the change from r²SCAN+rVV10 to HSE06-D3(BJ) in the barrier differs by 0.01 eV between cluster and slab, or 1% of that value. In six steps of deposition, ωB97M-V's values on a cluster lay a mean 0.07 eV (6%) from its values on the whole slab in our DFT code, mostly binding more, and 0.19 eV (25%) for one adsorption.", "zero_point_terms": "They are harmonic, from the vibrations of 15 atoms at and around the reacting bonds, with all the others held. DFT's are from central differences of 0.03 Å, which soften the turning of an X–H, so that a free H₂'s or HF's reads up to about 200i cm⁻¹. "}, "known_errors": ["Where 17 saddles from the same search were set against experiments, mostly for small molecules on silicon and metals, r²SCAN+rVV10's energy from the gas was off by 0.38 eV on average (70% of their mean size), and too low in 16. Against seven measured activation energies of eliminations from silanes, halodisilanes and germanes in the gas, r²SCAN+rVV10 with zero-point terms was off by 0.18 eV on average (8%), and missed our mark on the changes between like reactions (0.28 eV off, or about 100% of their mean size). On those molecules ωB97M-V (7%) and CCSD(T) (5%) met our marks. The highest step of one atom's removal didn't predict the measured activation energies of eight whole etches of Si and SiO₂, and missed our mark. Three of those, all by halogens or their atoms, had a stage for which no path to a stable product was found, and the other five were off by 0.8 eV on average (about 80%). These checks, and any counts of repeated searches, are from calculations in our DFT code, another code. The quickest 26 of 28 steps that were searched afresh in both codes had the same sort of outcome, though in one a search found only a part of the path. Their r²SCAN+rVV10 barriers and other energies differed by a mean 0.018 eV (under 2%), and by at most 0.05 eV but for two reaction energies (0.13 and 0.28 eV), whose searches probably found different products. The other 2 weren't compared.", "In a random 44 steps with a whole barrier, a harder search from another seed moved that by a mean 0.04 eV (3%), and lowered no highest saddle by over 0.05 eV, but in two it found only a barrier 0.3 or 0.5 eV (5 or 48%) higher. Of eight with a partial or stray path, it lowered one by 1.05 eV (75% of those barriers' mean). Of 11 with no barrier, it gave a saddle in one. ", "Energies are electronic ones, extrapolated to no smearing, with no zero-point, thermal or entropy terms and no spin–orbit coupling. They hold for this slab and coverage, and the slab's size wasn't varied for this case."], "reacting_bonds": {"mechanism_searched": "The reacting Si atom gains F, and the Si atom from which it parts gains H.", "site_and_mechanism": "directly", "bonds_to_form": ["Si49–F88", "Si56–H89"], "bonds_to_break": ["F88–H89", "Si49–Si56"]}, "outcome": "One saddle was found on the path.", "values": [{"quantity": "barrier", "definition": "The energy of the saddle less that of the path's start.", "eV": {"r²SCAN+rVV10": 2.02, "CCSD(T) on a cluster": 2.38, "HSE06-D3(BJ)": 2.24, "rev-vdW-DF2": 1.92, "RPBE": 2.17, "ωB97M-V on a cluster": 2.23}, "agreement": "The slab's 3 methods with dispersion span 0.32 eV, or 16% of r²SCAN+rVV10's value.", "zero_point_term_to_add_eV": {"r²SCAN+rVV10": -0.1}}, {"quantity": "saddle's energy from the gas", "definition": "The energy of the saddle less that of the reactants apart. It's negative where the saddle lies below the gas's level.", "eV": {"r²SCAN+rVV10": 1.82, "CCSD(T) on a cluster": 2.25, "HSE06-D3(BJ)": 2.07, "rev-vdW-DF2": 1.75, "RPBE": 2.15, "ωB97M-V on a cluster": 2.08}, "agreement": "The slab's 3 methods with dispersion agree on the sign, and span 0.32 eV, or 18% of r²SCAN+rVV10's value. RPBE, without dispersion, has the same sign as r²SCAN+rVV10.", "zero_point_term_to_add_eV": {"r²SCAN+rVV10": -0.05}}, {"quantity": "reverse barrier", "definition": "The energy of the saddle less that of the path's end.", "eV": {"r²SCAN+rVV10": 1.63, "CCSD(T) on a cluster": 1.98, "HSE06-D3(BJ)": 1.7, "rev-vdW-DF2": 1.47, "RPBE": 1.35, "ωB97M-V on a cluster": 1.95}, "agreement": "The slab's 3 methods with dispersion span 0.23 eV, or 14% of r²SCAN+rVV10's value.", "zero_point_term_to_add_eV": {"r²SCAN+rVV10": -0.11}}, {"quantity": "adsorption energy", "definition": "The energy of the path's start less that of the reactants apart. It's negative where the gas binds, before it reacts. Only places near the reacting sites were searched.", "eV": {"r²SCAN+rVV10": -0.19, "CCSD(T) on a cluster": -0.13, "HSE06-D3(BJ)": -0.17, "rev-vdW-DF2": -0.18, "RPBE": -0.02, "ωB97M-V on a cluster": -0.15}, "agreement": "The slab's 3 methods with dispersion agree on the sign, and span 0.02 eV, or 11% of r²SCAN+rVV10's value.", "zero_point_term_to_add_eV": {"r²SCAN+rVV10": 0.05}}, {"quantity": "reaction energy", "definition": "The energy of the path's end less that of the reactants apart. It's negative where the step releases energy. The product is the minimum in which this path ends, and may not be the lowest.", "eV": {"r²SCAN+rVV10": 0.19, "CCSD(T) on a cluster": 0.27, "HSE06-D3(BJ)": 0.37, "rev-vdW-DF2": 0.28, "RPBE": 0.8, "ωB97M-V on a cluster": 0.13}, "agreement": "The slab's 3 methods with dispersion agree on the sign, and span 0.18 eV, or 95% of r²SCAN+rVV10's value. RPBE, without dispersion, has the same sign as r²SCAN+rVV10.", "zero_point_term_to_add_eV": {"r²SCAN+rVV10": 0.06}}, {"quantity": "reaction energy to the lowest product found", "definition": "The same equation's energy, to the lowest product found, which was built from another form of it by exchanging two groups on the reacting atom, and relaxed by DFT. No path to that product was calculated. This case's series take this value. Its route or site: directly. In it Si49 is bonded to F88, C84, Si56 and Si46; Si58 is bonded to H81, H89, Si40 and Si51; F88 is bonded to Si49; H89 is bonded to Si58.", "eV": {"r²SCAN+rVV10": -0.14, "HSE06-D3(BJ)": 0.06, "rev-vdW-DF2": -0.04, "RPBE": 0.49}, "agreement": "The slab's 3 methods with dispersion disagree on the sign, and span 0.20 eV, or 143% of r²SCAN+rVV10's value. RPBE, without dispersion, has the opposite sign to r²SCAN+rVV10."}], "rate_constants": {"about": "log₁₀ of rates in s⁻¹ over one saddle at one site, by harmonic transition-state theory. Each takes its method's energies, and r²SCAN+rVV10's quantum vibrations of the atoms that the zero-point terms cover, with those under 50 cm⁻¹ raised to that. The spread is that of the methods with dispersion. It isn't the whole error, since tunnelling, other paths, anharmonic motion and the other atoms' entropy are left out. None is given where a barrier is too low for the theory, or from a molecule that the method binds by under 3kT. They haven't been checked against measurements, and aren't rates of growth or etching.", "tables": [{"of": "From the gas over the saddle. It's for a free site and an ideal gas at 1 Torr, and holds while adsorbed molecules mostly desorb again. None is given where they would mostly fill the site.", "rates": [{"celsius": 25, "log10_per_second": {"r²SCAN+rVV10": -27.4, "CCSD(T) on a cluster": -34.6, "HSE06-D3(BJ)": -31.6, "rev-vdW-DF2": -26.1, "RPBE": -32.9, "ωB97M-V on a cluster": -31.6}, "spread_in_decades": 8.5}, {"celsius": 250, "log10_per_second": {"r²SCAN+rVV10": -14.6, "CCSD(T) on a cluster": -18.8, "HSE06-D3(BJ)": -17.0, "rev-vdW-DF2": -13.9, "RPBE": -17.8, "ωB97M-V on a cluster": -17.1}, "spread_in_decades": 4.9}, {"celsius": 600, "log10_per_second": {"r²SCAN+rVV10": -7.7, "CCSD(T) on a cluster": -10.2, "HSE06-D3(BJ)": -9.2, "rev-vdW-DF2": -7.3, "RPBE": -9.6, "ωB97M-V on a cluster": -9.2}, "spread_in_decades": 2.9}]}, {"of": "From the path's start over the saddle. The molecule can desorb instead, so this doesn't rank gases by how readily they react.", "rates": [{"celsius": 25, "log10_per_second": {"r²SCAN+rVV10": -21.0, "CCSD(T) on a cluster": -27.3, "HSE06-D3(BJ)": -24.9, "rev-vdW-DF2": -19.4, "RPBE": null, "ωB97M-V on a cluster": -24.6}, "spread_in_decades": 7.9}, {"celsius": 250, "log10_per_second": {"r²SCAN+rVV10": -7.2, "CCSD(T) on a cluster": null, "HSE06-D3(BJ)": null, "rev-vdW-DF2": null, "RPBE": null, "ωB97M-V on a cluster": null}}]}, {"of": "Backwards from the path's end over the saddle.", "rates": [{"celsius": 25, "log10_per_second": {"r²SCAN+rVV10": -12.9, "CCSD(T) on a cluster": -18.9, "HSE06-D3(BJ)": -14.1, "rev-vdW-DF2": -10.2, "RPBE": -8.2, "ωB97M-V on a cluster": -18.3}, "spread_in_decades": 8.7}, {"celsius": 250, "log10_per_second": {"r²SCAN+rVV10": -1.6, "CCSD(T) on a cluster": -5.0, "HSE06-D3(BJ)": -2.3, "rev-vdW-DF2": -0.1, "RPBE": 1.1, "ωB97M-V on a cluster": -4.7}, "spread_in_decades": 4.9}, {"celsius": 600, "log10_per_second": {"r²SCAN+rVV10": 4.4, "CCSD(T) on a cluster": 2.4, "HSE06-D3(BJ)": 4.0, "rev-vdW-DF2": 5.4, "RPBE": 6.1, "ωB97M-V on a cluster": 2.6}, "spread_in_decades": 3.0}]}]}, "states": {"about": "All of these are r²SCAN+rVV10's, unless a key names another method. An atom's number is its place in the cell, and a bonded neighbour is any atom within about 1.3 times the sum of the covalent radii, which at a saddle can be a mere contact. Energies count from the surface before the step, with any arriving gas far away. An imaginary wavenumber is from DFT's curvature along a direction that the optimiser's model gave, so its size is roughly a lower limit. Stiff vibrations are the harmonic ones above 1300 cm⁻¹, of the atoms around the reacting bonds alone. A slab's gap and edges are those of the whole thin slab at its k-points, surface states and underside included, so they aren't the material's own. Those points omit Γ, so they can overstate even the slab's gap, and serve only to compare states. Where a molecule has no bound empty level, its LUMO is a state of its box. The dipole is the whole cell's, and is positive where its positive end is on top. Bader's charges are left out where their basins were doubtful, and on a slab with covalent bonds between like atoms, where their signs can mislead. Hirshfeld's are on another scale, and are usually several times smaller. ", "in_order": [{"state": "the surface before the step", "is": "a minimum", "lengths_Å": {"Si49–Si56": 2.34}, "stiff_vibrations_per_cm": [1433, 1434, 2135, 2137, 2141, 3017, 3102, 3117], "bonded_neighbours_Å": {"Si49": "C84 1.89, Si58 2.34, Si56 2.34, Si46 2.36", "Si56": "H79 1.50, Si38 2.34, Si49 2.34, Si53 2.35"}, "hirshfeld_charges_e": {"Si49": 0.11, "Si56": 0.06}, "gap_eV": {"r²SCAN+rVV10": 2.07, "HSE06-D3(BJ)": 2.51}, "band_edges_from_the_vacuum_eV": {"r²SCAN+rVV10": {"highest_filled": -5.19, "lowest_empty": -3.11}, "HSE06-D3(BJ)": {"highest_filled": -5.43, "lowest_empty": -2.92}}, "dipole_e_Å": 0.08}, {"state": "the arriving gas", "is": "a molecule of HF", "lengths_Å": {"F88–H89": 0.92}, "stiff_vibrations_per_cm": [4055], "bonded_neighbours_Å": {"F88": "H89 0.92", "H89": "F88 0.92"}, "hirshfeld_charges_e": {"F88": -0.22, "H89": 0.22}, "homo_lumo_gap_eV": {"r²SCAN+rVV10": 9.72, "HSE06-D3(BJ)": 10.73}}, {"state": "the path's start", "is": "a minimum", "energy_eV": -0.19, "lengths_Å": {"Si49–F88": 3.76, "Si56–H89": 2.8, "F88–H89": 0.93, "Si49–Si56": 2.35}, "bonded_neighbours_Å": {"Si49": "C84 1.88, Si58 2.34, Si56 2.35, Si46 2.37", "Si56": "H79 1.51, Si38 2.34, Si49 2.35, Si53 2.35", "F88": "H89 0.93", "H89": "F88 0.93"}, "hirshfeld_charges_e": {"Si49": 0.11, "Si56": 0.07, "F88": -0.2, "H89": 0.15}, "gap_eV": {"r²SCAN+rVV10": 2.07, "HSE06-D3(BJ)": 2.51}, "dipole_e_Å": -0.2}, {"state": "the saddle", "is": "a saddle", "energy_eV": 1.82, "lengths_Å": {"Si49–F88": 1.99, "Si56–H89": 1.67, "F88–H89": 1.35, "Si49–Si56": 2.7}, "angles_deg": {"H89–F88–Si49": 58, "Si56–Si49–F88": 78, "F88–H89–Si56": 174, "Si49–Si56–H89": 38}, "imaginary_wavenumber_per_cm": 790, "bonded_neighbours_Å": {"Si49": "H89 1.72, C84 1.87, F88 1.99, Si58 2.34, Si46 2.52, Si56 2.70", "Si56": "H79 1.50, H89 1.67, Si53 2.32, Si38 2.33, Si49 2.70", "F88": "Si49 1.99", "H89": "Si56 1.67, Si49 1.72"}, "hirshfeld_charges_e": {"Si49": 0.22, "Si56": 0.1, "F88": -0.21, "H89": 0.01}, "gap_eV": {"r²SCAN+rVV10": 2.03, "HSE06-D3(BJ)": 2.47}, "dipole_e_Å": -0.14}, {"state": "the path's end", "is": "a minimum", "energy_eV": 0.19, "lengths_Å": {"Si49–F88": 1.64, "Si56–H89": 1.5, "F88–H89": 2.27, "Si49–Si56": 3.24}, "bonded_neighbours_Å": {"Si49": "F88 1.64, C84 1.88, Si58 2.37, Si46 2.42", "Si56": "H79 1.49, H89 1.50, Si38 2.29, Si53 2.33", "F88": "Si49 1.64", "H89": "Si56 1.50"}, "hirshfeld_charges_e": {"Si49": 0.27, "Si56": 0.12, "F88": -0.16, "H89": -0.09}, "gap_eV": {"r²SCAN+rVV10": 2.03, "HSE06-D3(BJ)": 2.47}, "dipole_e_Å": 0.03}]}, "structures": {"about": "Positions in Å of the reacting groups and the atoms that hold them, with the vacuum along +z. The minima and saddles are r²SCAN+rVV10's. The slab is periodic in its plane, so two bonded atoms may be printed a cell apart.", "the path's start": "Si38 3.84 6.81 12.93; Si46 5.76 2.73 13.01; Si49 5.77 4.11 14.94; Si53 1.92 4.09 14.86; Si56 3.84 5.44 14.82; Si58 7.69 5.45 14.86; H79 3.77 6.35 16.02; C84 5.72 3.17 16.57; F88 5.48 6.32 17.97; H89 4.90 6.35 17.24", "the saddle": "Si38 3.87 6.81 12.89; Si46 5.72 2.88 13.13; Si49 5.92 4.16 15.28; Si53 1.90 4.01 14.83; Si56 3.64 5.54 14.83; Si58 7.81 5.48 14.89; H79 3.27 6.54 15.89; C84 5.81 2.72 16.47; F88 5.79 5.27 16.93; H89 4.88 5.36 15.93", "the path's end": "Si38 3.73 6.95 12.81; Si46 5.85 2.65 13.14; Si49 6.20 3.62 15.33; Si53 1.94 4.15 14.83; Si56 3.74 5.62 14.67; Si58 7.70 5.40 14.94; H79 4.02 6.36 15.93; C84 7.02 2.75 16.79; F88 4.78 3.79 16.15; H89 4.98 4.94 14.20"}, "run_times": ["relaxations with the learned potential PET-MAD and D3(BJ) (87 atoms): 77 s on 8 vCPUs (AMD EPYC).", "search for the step's paths with the learned potential PET-MAD and D3(BJ) (89 atoms): 906 s on 16 vCPUs (AMD EPYC).", "starts for a second search with the learned potential PET-MAD and D3(BJ) (89 atoms): 377 s on 8 vCPUs (AMD EPYC).", "searches for saddles and their ends with a learned potential, and not DFT (89 atoms): 53 s on one shared H100.", "single points on a second search's paths with the learned potential PET-MAD and D3(BJ) (89 atoms): 18 s on 4 vCPUs (Intel Xeon).", "search for the lowest product with the learned potential PET-MAD and D3(BJ) (89 atoms): 220 s on 16 vCPUs (AMD EPYC).", "first guesses at the step's saddles with the learned potential PET-MAD and D3(BJ) (89 atoms): 403 s on 16 vCPUs (AMD EPYC).", "relaxations with a learned potential, and not DFT (89 atoms): 55 s on one shared H100.", "checks of the proposed structures with the learned potential PET-MAD and D3(BJ) (89 atoms): 19 s on 8 vCPUs (AMD EPYC).", "single points of a molecule or a capped cluster in HSE06-D3(BJ), ωB97M-V, r²SCAN+rVV10, in a triple-zeta basis, in PySCF, 5 runs (2 to 25 atoms): 10 to 264 s each on 8 vCPUs (AMD EPYC, Intel Xeon).", "CCSD(T) of a molecule or a capped cluster in a triple-zeta basis, with MP2 in a quadruple-zeta one, in PySCF, 4 runs (23 to 25 atoms): 417 to 888 s each on 16 vCPUs (AMD EPYC).", "CCSD(T) of a molecule or a capped cluster in a triple-zeta basis, with MP2 in a quadruple-zeta one, in PySCF (2 atoms): 10 s on 8 vCPUs (AMD EPYC)."]}